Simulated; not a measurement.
{"material": "amorphous Ti₀.₆Si₀.₄O₂ on Si", "family": "amorphous insulators on silicon, germanium and other cubic channels", "design": {"channel": "Si", "host": "Ti", "guest": "Si", "share": 0.4, "nitrogen": 0}, "what": "one cell of amorphous Ti₀.₆Si₀.₄O₂", "formula": "Ti21O70Si14", "method": "Quenched from the melt with the learned potential PET-MAD, which also gave the vibrations, and relaxed with its cell in r²SCAN (our DFT code). The gap with vibrations is from one snapshot, so its difference from the gap at rest is noisy. A gap is at Γ. It passes over one filled level for every 20 anions, and up to as many empty ones that are spread over fewer than ten atoms. The optical permittivity is from r²SCAN in VASP.", "check_against_measurements": {"summary": "This method failed its check, against internal photoemission from one group on 12 channels and photoemission from seven groups on silicon. Between channels, a change in the insulator's conduction edge over the channel's valence edge was 0.68 eV off (root mean square), where 0.5 was allowed and predicting no change gives 0.70. A change of insulator was 0.69 eV off for electrons, against 0.64, and 0.87 for holes, against 0.92. Without silica, both were about twice as far off as predicting no change. Against internal photoemission, the conduction edges of insulators other than silica lay 0.5 eV too low on silicon, on average, and 0.5 eV too high on germanium. Barriers for holes were 0.7 eV too high on average, and Al₂O₃'s and HfO₂'s on silicon 0.9 to 2.3 eV too high. Nine of the alloy channels weren't compared, SiGe among them. The channel's gap, which the barrier for electrons subtracts, is unchecked, as are the density, the permittivity and the bonds.", "properties": {}}, "caveats": ["By our own rule, a cell is partly crystallised if its cations' strongest Bragg peak is over half a perfect crystal's. Glassy ones have 0.15 to 0.4 of it, and some lie between.", "The hybrid's gaps of these glasses can miss those of real films by about 2 eV either way. Silica's is 9.9 eV against a measured 8.9 (Afanas'ev and Stesmans, 2000)."], "quench_ps": 14.1, "partly_crystallised": false, "density_g_cm3": 2.758, "optical_permittivity_zz": 3.28, "gap_ev": {"r2scan": 3.515, "hse06": 4.74, "dielectric_dependent_pbe0": 6.063, "dielectric_dependent_pbe0_with_vibrations": 5.854}, "cations": {"Si": {"anions_around": 4.0, "median_bond_angstrom": 1.619}, "Ti": {"anions_around": 5.238, "median_bond_angstrom": 1.877}}, "largest_force_left_ev_angstrom": 0.049, "structure_from_learned_potential": {"lattice_angstrom": [[11.477, 0.0, 0.0], [0.0, 11.477, 0.0], [0.0, 0.0, 11.477]], "sites_fractional": [["O", 0.5189, 0.1211, 0.7808], ["Si", 0.1261, 0.178, 0.8295], ["Ti", 0.0734, 0.6518, 0.7422], ["O", 0.7675, 0.7134, 0.2879], ["Si", 0.5562, 0.1951, 0.6669], ["O", 0.6134, 0.0326, 0.1405], ["O", 0.4685, 0.883, 0.8702], ["Si", 0.8697, 0.1717, 0.3284], ["O", 0.8112, 0.4037, 0.8222], ["O", 0.411, 0.0657, 0.2207], ["Ti", 0.1691, 0.3508, 0.0658], ["O", 0.5785, 0.4916, 0.9316], ["O", 0.4692, 0.8098, 0.5129], ["Ti", 0.4114, 0.0264, 0.8422], ["O", 0.4383, 0.5037, 0.1524], ["O", 0.8313, 0.3443, 0.5983], ["O", 0.9025, 0.2391, 0.9758], ["O", 0.2181, 0.4775, 0.9662], ["O", 0.0399, 0.7373, 0.61], ["Ti", 0.2554, 0.6267, 0.9585], ["O", 0.0042, 0.1551, 0.3629], ["O", 0.3729, 0.9773, 0.6739], ["Ti", 0.1702, 0.6568, 0.2104], ["O", 0.8044, 0.0403, 0.949], ["O", 0.5302, 0.6403, 0.3459], ["O", 0.4162, 0.3454, 0.3522], ["O", 0.018, 0.0889, 0.8535], ["Ti", 0.6739, 0.5851, 0.3172], ["O", 0.5413, 0.2855, 0.0883], ["O", 0.6242, 0.4274, 0.2721], ["O", 0.1828, 0.8071, 0.2545], ["Ti", 0.4566, 0.6858, 0.1903], ["Ti", 0.8576, 0.3864, 0.9731], ["Ti", 0.8734, 0.4093, 0.4613], ["O", 0.0998, 0.6697, 0.0497], ["O", 0.7798, 0.8661, 0.1219], ["O", 0.3133, 0.3024, 0.1306], ["O", 0.1525, 0.9234, 0.6433], ["Ti", 0.6867, 0.7515, 0.0618], ["O", 0.6425, 0.295, 0.7088], ["Ti", 0.9001, 0.747, 0.2139], ["O", 0.8398, 0.1221, 0.2], ["O", 0.9633, 0.6419, 0.8591], ["O", 0.5469, 0.8134, 0.1239], ["O", 0.0956, 0.2641, 0.7229], ["O", 0.3127, 0.6886, 0.105], ["Ti", 0.763, 0.0244, 0.1032], ["Si", 0.5582, 0.3538, 0.3732], ["O", 0.1145, 0.5079, 0.6948], ["O", 0.8651, 0.6712, 0.065], ["Ti", 0.3293, 0.1969, 0.475], ["Si", 0.887, 0.1321, 0.8835], ["O", 0.182, 0.4741, 0.1916], ["O", 0.8402, 0.3085, 0.3445], ["Ti", 0.4243, 0.1828, 0.1087], ["Ti", 0.5908, 0.4399, 0.0829], ["O", 0.5681, 0.4198, 0.4972], ["Si", 0.503, 0.5607, 0.8328], ["O", 0.2349, 0.0844, 0.7931], ["O", 0.0895, 0.2516, 0.1697], ["Ti", 0.5023, 0.9445, 0.5638], ["Ti", 0.1272, 0.378, 0.6112], ["O", 0.5597, 0.673, 0.7647], ["O", 0.3912, 0.5789, 0.5357], ["O", 0.7469, 0.4123, 0.0766], ["Ti", 0.5079, 0.9464, 0.2431], ["Si", 0.1243, 0.8273, 0.5423], ["O", 0.7825, 0.5325, 0.425], ["O", 0.447, 0.2526, 0.6], ["Si", 0.2405, 0.0285, 0.6584], ["O", 0.6245, 0.6128, 0.138], ["O", 0.1917, 0.7013, 0.826], ["Ti", 0.3295, 0.4433, 0.2454], ["Si", 0.6515, 0.1023, 0.4337], ["O", 0.3899, 0.1013, 0.9796], ["Si", 0.9789, 0.6164, 0.9966], ["Si", 0.7817, 0.3078, 0.7231], ["Si", 0.0961, 0.9113, 0.2938], ["O", 0.7902, 0.0984, 0.4211], ["O", 0.6703, 0.7927, 0.9116], ["O", 0.4172, 0.8157, 0.2887], ["O", 0.6014, 0.2188, 0.3744], ["Si", 0.1189, 0.1689, 0.2801], ["O", 0.3067, 0.603, 0.311], ["O", 0.016, 0.6516, 0.2627], ["Ti", 0.4301, 0.4349, 0.5861], ["O", 0.4012, 0.6226, 0.9048], ["O", 0.2169, 0.1333, 0.5707], ["O", 0.4603, 0.4674, 0.7358], ["O", 0.0734, 0.9004, 0.4335], ["Si", 0.5747, 0.8088, 0.8046], ["O", 0.227, 0.2212, 0.3531], ["O", 0.5959, 0.888, 0.6891], ["O", 0.2762, 0.3706, 0.5556], ["O", 0.1642, 0.2488, 0.9425], ["O", 0.0304, 0.4093, 0.4892], ["O", 0.2402, 0.7602, 0.4972], ["O", 0.4064, 0.0646, 0.4707], ["Ti", 0.3737, 0.6993, 0.4392], ["O", 0.8285, 0.1807, 0.7647], ["O", 0.6173, 0.1004, 0.5744], ["O", 0.5931, 0.9802, 0.3881], ["O", 0.9704, 0.8884, 0.2342], ["O", 0.984, 0.4744, 0.0168], ["O", 0.1496, 0.0332, 0.2485]]}, "structure_after_r2scan": {"lattice_angstrom": [[11.749, 0.291, -0.203], [0.291, 11.241, 0.229], [-0.203, 0.229, 11.497]], "sites_fractional": [["O", 0.5182, 0.1059, 0.7784], ["Si", 0.1293, 0.1645, 0.8447], ["Ti", 0.0769, 0.651, 0.7265], ["O", 0.7661, 0.6908, 0.2393], ["Si", 0.5617, 0.1825, 0.6681], ["O", 0.5865, 0.0535, 0.133], ["O", 0.4647, 0.8707, 0.8788], ["Si", 0.8617, 0.1703, 0.339], ["O", 0.7916, 0.4061, 0.8345], ["O", 0.4026, 0.0685, 0.2296], ["Ti", 0.1849, 0.344, 0.0643], ["O", 0.5768, 0.4726, 0.9317], ["O", 0.4741, 0.8054, 0.5149], ["Ti", 0.4104, 0.0197, 0.8447], ["O", 0.439, 0.5017, 0.1479], ["O", 0.8258, 0.3591, 0.6151], ["O", 0.9136, 0.2495, 0.9872], ["O", 0.2127, 0.4728, 0.9569], ["O", 0.0495, 0.7376, 0.5885], ["Ti", 0.2542, 0.6223, 0.9455], ["O", 0.9984, 0.1577, 0.3522], ["O", 0.3683, 0.9655, 0.6788], ["Ti", 0.1759, 0.6616, 0.1926], ["O", 0.8076, 0.0544, 0.968], ["O", 0.5373, 0.6445, 0.3415], ["O", 0.4181, 0.3439, 0.363], ["O", 0.0248, 0.0821, 0.8812], ["Ti", 0.6738, 0.5787, 0.3118], ["O", 0.5474, 0.2851, 0.0933], ["O", 0.6201, 0.4236, 0.2791], ["O", 0.1808, 0.8128, 0.2386], ["Ti", 0.4477, 0.6831, 0.1849], ["Ti", 0.8541, 0.399, 0.982], ["Ti", 0.8708, 0.4103, 0.4758], ["O", 0.1074, 0.6758, 0.0305], ["O", 0.7574, 0.8859, 0.1425], ["O", 0.3251, 0.2989, 0.1352], ["O", 0.1498, 0.9293, 0.6288], ["Ti", 0.6742, 0.7594, 0.0856], ["O", 0.6471, 0.2773, 0.7126], ["Ti", 0.9047, 0.7538, 0.1976], ["O", 0.8133, 0.1352, 0.2116], ["O", 0.9692, 0.6616, 0.8381], ["O", 0.5367, 0.8244, 0.1321], ["O", 0.0962, 0.2546, 0.7351], ["O", 0.3132, 0.6941, 0.0891], ["Ti", 0.7418, 0.0426, 0.1101], ["Si", 0.5592, 0.3487, 0.3816], ["O", 0.1148, 0.4983, 0.6922], ["O", 0.8842, 0.7141, 0.0437], ["Ti", 0.3277, 0.2005, 0.4771], ["Si", 0.8971, 0.1373, 0.9042], ["O", 0.1941, 0.4811, 0.1829], ["O", 0.8286, 0.307, 0.3688], ["Ti", 0.4468, 0.1674, 0.1072], ["Ti", 0.5932, 0.4363, 0.0865], ["O", 0.5715, 0.414, 0.5028], ["Si", 0.5021, 0.5493, 0.8318], ["O", 0.2318, 0.0655, 0.8006], ["O", 0.0901, 0.271, 0.1691], ["Ti", 0.4971, 0.9393, 0.5747], ["Ti", 0.1325, 0.3642, 0.6164], ["O", 0.5628, 0.6643, 0.7775], ["O", 0.3905, 0.5753, 0.5201], ["O", 0.7503, 0.4215, 0.0899], ["Ti", 0.5011, 0.9453, 0.2526], ["Si", 0.1283, 0.8339, 0.5279], ["O", 0.7826, 0.5425, 0.4267], ["O", 0.4537, 0.2467, 0.5969], ["Si", 0.2388, 0.0248, 0.6619], ["O", 0.603, 0.6147, 0.1294], ["O", 0.1948, 0.6985, 0.8073], ["Ti", 0.3376, 0.4402, 0.2398], ["Si", 0.658, 0.0887, 0.44], ["O", 0.3966, 0.1004, 0.977], ["Si", 0.983, 0.6381, 0.9776], ["Si", 0.7783, 0.3089, 0.7354], ["Si", 0.0919, 0.9174, 0.2764], ["O", 0.7951, 0.0854, 0.432], ["O", 0.6674, 0.7876, 0.9286], ["O", 0.4089, 0.8209, 0.2888], ["O", 0.6045, 0.2108, 0.3788], ["Si", 0.1129, 0.1764, 0.2776], ["O", 0.3188, 0.6119, 0.2958], ["O", 0.0236, 0.6564, 0.2435], ["Ti", 0.431, 0.4302, 0.5816], ["O", 0.3963, 0.6066, 0.8968], ["O", 0.2242, 0.1441, 0.5816], ["O", 0.4636, 0.4626, 0.7301], ["O", 0.0708, 0.9058, 0.4155], ["Si", 0.5747, 0.7997, 0.8183], ["O", 0.2188, 0.2188, 0.3578], ["O", 0.5923, 0.8809, 0.7018], ["O", 0.2772, 0.3687, 0.5568], ["O", 0.1794, 0.2322, 0.9526], ["O", 0.0259, 0.3943, 0.4985], ["O", 0.2471, 0.7725, 0.4873], ["O", 0.4065, 0.0607, 0.4775], ["Ti", 0.3776, 0.7097, 0.4305], ["O", 0.8442, 0.1842, 0.7779], ["O", 0.6206, 0.0846, 0.5783], ["O", 0.5994, 0.9732, 0.3867], ["O", 0.968, 0.8984, 0.2152], ["O", 0.9713, 0.4964, 0.0062], ["O", 0.1426, 0.0422, 0.2356]]}, "run_times": ["r²SCAN and HSE06 on the channel's crystal in our DFT code (8 atoms): 26 s on 16 vCPUs (Intel Xeon).", "melt, quench and vibrations of the glass with PET-MAD, 6 runs (105 atoms): 3,016 to 3,149 s each on 4 vCPUs (AMD EPYC).", "r²SCAN relaxation of the glass in our DFT code, 6 runs (105 atoms): 225 to 812 s each on 16 vCPUs (AMD EPYC, Intel Xeon).", "levels of the glass in our DFT code, once with HSE06 and twice with dielectric-dependent PBE0, 6 runs (105 atoms): 251 to 456 s each on 16 vCPUs (AMD EPYC, Intel Xeon).", "melt and quench of the insulator on the channel with PET-MAD, 10 runs (224 atoms): 830 to 1,392 s each on 16 vCPUs (AMD EPYC, Intel Xeon).", "r²SCAN relaxation of the stack in our DFT code, 10 runs (224 atoms): 126 to 405 s each on 16 vCPUs (Intel Xeon)."]}